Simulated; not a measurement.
{"formula": "CoSbAs", "space_group": "P2_1/c", "property": "a calculation that gave no result", "of": {"calculation": "G₀W₀", "settings": {"start": "HSE06"}}, "method": {"name": "G₀W₀, for the crystal as relaxed in r²SCAN", "program": "dft"}, "caution": "Some of these results are doubtful; see the notes after them.", "structure": {"cell": {"a": 6.181, "b": 6.107, "c": 6.209, "beta": 115.89}, "sites": [["Co", "4e", 0.2122, 0.01, 0.207], ["Sb", "4e", 0.3471, 0.6322, 0.1348], ["As", "4e", 0.1482, 0.1418, 0.8326]], "relaxed_in": "r²SCAN", "starting_structure": "a calculated one, made by putting other elements into a structure from the Materials Project or the Crystallography Open Database and relaxing it with the learned potential PET-OMat"}, "ground_state": {"method": "r²SCAN", "program": "dft", "energy_above_hull_meV_per_atom": 0, "magnetic_order": "none"}, "notes_on_the_results": {"notes": ["Those differ slightly, which adds to the error of any difference between the runs, and can by itself fail a check.", "The basis couldn't be extrapolated, since the starting functional has too narrow a gap, or doesn't converge, on the coarser k-meshes to which we limit that step. It counts as no value, but on 32 k-points and with nothing extrapolated, the gap was 0.24 eV at the start and 1.03 in G₀W₀.", "The remaining notes are on the crystal's structure and ground state.", "In r²SCAN, a gap as narrow as this crystal's is often half the real one, or less."]}, "run_times": {"this_calculation": ["G₀W₀@HSE06 quasiparticle energies with their ground state (12 atoms, 12 k-points, 573 bands, 100 eV screening cutoff): 3.9 min on 4 vCPUs (Intel Xeon).", "G₀W₀@HSE06 quasiparticle energies with their ground state (12 atoms, 32 k-points, 573 bands, 100 eV screening cutoff): 80 s on 16 vCPUs (Intel Xeon).", "G₀W₀@HSE06 quasiparticle energies with their ground state (12 atoms, 4 k-points, 573 bands, 100 eV screening cutoff): 7.4 min on 4 vCPUs (Intel Xeon).", "G₀W₀@HSE06 quasiparticle energies with their ground state, 2 runs (12 atoms, 4 k-points): 8.0 min (621 bands, 105 eV screening cutoff) and 12 min (1,121 bands, 165 eV screening cutoff) on 16 vCPUs (Intel Xeon).", "Together these used 6.5 vCPU-hours."]}}